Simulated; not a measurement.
{"formula": "YAg2Al2", "space_group": "I4/mmm", "property": "optical response and colour of a metal", "method": {"name": "r²SCAN", "program": "dft", "known_error": "In our tests on 21 metals, its reflectance near 633 nm missed the measured one by 4 percentage points in the median, but by 19 to 28 in copper, TiN and AuAl₂, and in an earlier test by 38 in VN."}, "notes": ["The spectrum is that of independent particles, without local fields or spin–orbit coupling. The free electrons' damping isn't calculated, but taken as 0.1 eV. The transitions between bands are smeared by 0.1 eV, and their lifetimes, which would smooth peaks and dips, are left out.", "A reflectance is a flat surface's at normal incidence, and the colour is that of its mirror reflection in daylight. They and ε are means over polarisations. The film is free-standing and has that mean ε, and the sunlight is AM1.5G. The sphere is far smaller than the wavelength, and a value for a range is a mean over photon energy. The dip is the lowest clear local minimum from 390 to 750 nm, and its place is only rough.", "r²SCAN puts the filled d bands of Ag too high, so any transitions from them begin too low, in a true metal by some tenths of an eV.", "The lowest plasmon is taken as the first energy at which ε₁ rises through zero with an ε₂ under 2, or under 5 if that zero is sharp. The strongest peak of energy loss can lie far higher. Over 8 eV ε₁ often grazes zero, so the plasmon can be many eV wide, and another zero could have counted. Its energy hasn't been tested against measurement."], "structure": {"cell": {"a": 4.332, "c": 10.629}, "sites": [["Y", "2a", 0, 0, 0], ["Ag", "4d", 0, 0.5, 0.25], ["Al", "4e", 0, 0, 0.3821]], "relaxed_in": "r²SCAN", "starting_structure": "a calculated one from the Open Quantum Materials Database"}, "values": {"unscreened_plasma_energy_of_free_electrons_eV": 5.96, "least_unscreened_plasma_energy_over_polarisations_eV": 5.54, "polarisation_of_plasmon_and_onset": "along c", "lowest_plasmon_eV": 12.32, "interband_onset_eV": null, "reflectance_percent": {"450 nm": 37, "550 nm": 48, "633 nm": 64, "650 nm": 66}, "permittivity_at_633_nm": {"ε1": -7.1, "ε2": 7.6}, "dip_in_reflectance": {"wavelength_nm": 460, "reflectance_percent": 36}, "interband_ε2": {"0.5 eV": 47, "0.75 eV": 33, "1 eV": 28, "1.25 eV": 15, "1.5 eV": 11, "2 eV": 6.8, "3 eV": 9.9, "5 eV": 8.3}, "plasmonic_quality_−ε1/ε2_at_633_nm": 0.94, "colour_CIELAB": {"L*": 76, "a*": 9, "b*": 15, "C*": 17}, "sunlight_absorbed_by_an_opaque_piece_percent": 34, "daylight_through_a_10_nm_film_percent": 48, "width_of_hyperbolic_range_eV": 0.0, "absorption_of_a_small_sphere_in_water_um2_per_um3": {"400 to 700 nm": 27, "700 to 1350 nm": 4.8}, "mean_interband_ε2_from_800_to_2500_nm": 25}, "ground_state": {"method": "r²SCAN", "program": "dft", "energy_above_hull_meV_per_atom": 71, "magnetic_order": "none"}, "notes_on_the_results": {"notes": ["The free electrons' plasma energy is 5.96 eV (5.5 across c and 6.7 along c). The plasmon is given for light polarised along c, where the crystal conducts best. That polarisation's ε₁ first rises through zero at 2.53 eV, but with an ε₂ of 4.6 that is too damped to count as a plasmon. With such a loss a zero counts only if its width is under a fifth of its energy, and this one's width is 0.91 eV. The lowest zero that is sharp, or has little loss, is the plasmon at 12.32 eV.", "Up to 8 eV, the mean ε₂ of the transitions between bands has a local peak of 11 at 3.2 eV. For light polarised along c, the ε₂ of the transitions between bands is already over 1 at 0.3 eV, the lowest energy that is looked at, so no onset is given. A clear window, in which it stays under 1 just above the plasmon, is looked for only where the plasmon lies under 5 eV.", "At 633 nm, by axis, ε is −5.6 + 9.0i across c and −10 + 4.8i along c. Depending on the polarisation, it reflects 57% across c and 78% along c, a contrast of 21 points.", "Between 0.5 and 5 eV, a small sphere of it in water absorbs with its most prominent peak at 2.29 eV, where its cross-section for each volume is 40 μm² per μm³ and ε is −3.6 + 3.3i for the polarisation that absorbs most. By 5 eV that cross-section has risen further, to 64. The sphere's plasmon needs ε₁ near −3.5 and a small ε₂.", "From 3.69 eV to 4.14 eV, ε₁ is negative for one polarisation and positive for another, and that is the widest of several such stretches. But to count as hyperbolic it has to be larger in size than ε₂ in both, and no such range is 0.05 eV wide. Within that stretch it comes nearest at 3.84 eV, where ε is 0.59 + 9.4i across c and −1.5 + 9.5i along c."]}, "run_times": {"this_property": ["r²SCAN single point with independent-particle optics (5 atoms, 576 k-points, 64 bands, k·p interpolation between the k-points): 35 s on 4 vCPUs (Intel Xeon)."]}}